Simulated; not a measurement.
{"formula": "AcMg2Pt", "space_group": "Cmcm", "property": "Bader charges", "method": {"name": "r²SCAN, with Bader's analysis of the density", "program": "our DFT code", "known_error": "In our tests on over 100 crystals, our DFT code's and VASP's mean charges of an element differed by 0.01 e in the median, and by about 0.3 e at most, in perchlorates, where our DFT code's match a calculation with all the electrons."}, "notes": ["A Bader charge is not an oxidation state: in a salt it's usually smaller, and in an alloy it also counts how the atoms share the space.", "Our own script averages the atoms' charges, and gives any maximum of the density on a bond between two like atoms of a non-metal or metalloid to those atoms.", "Electrons between the atoms, as in an electride, count as an atom's unless the density has a maximum there.", "The values leave out spin–orbit coupling."], "values": {"mean_charges_e": {"Ac": 1.29, "Mg": 1.05, "Pt": -3.39}, "mean_basin_volumes_Å3": {"Ac": 30.5, "Mg": 12.3, "Pt": 44.6}}, "structure": {"cell": {"a": 4.36, "b": 10.931, "c": 8.368}, "sites": [["Ac", "4c", 0, 0.0567, 0.25], ["Mg", "8f", 0, 0.3366, 0.0573], ["Pt", "4c", 0, 0.7734, 0.25]], "relaxed_in": "r²SCAN", "starting_structure": "a calculated one from the Open Quantum Materials Database"}, "ground_state": {"method": "r²SCAN", "program": "our DFT code", "energy_above_hull_meV_per_atom": 0, "magnetic_order": "none"}, "run_times": {"this_property": ["Our DFT code, r²SCAN single point with Bader charges (8 atoms, 480 k-points): 46 s on 4 vCPUs (Intel Xeon)."]}}